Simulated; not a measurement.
{"formula": "SiO2", "space_group": "P3_221", "property": "band gap", "method": {"name": "HSE06, without phonons or spin–orbit coupling, but for the values that name the coupling", "program": "dft"}, "notes": ["HSE06's band edges were sought on its k-mesh, at points where the ground state's bands lie at or near their edges, and where its own levels pointed to a narrower gap. So a place that symmetry doesn't fix is usually taken from those bands, and is only rough.", "Coordinates of k are in the reciprocal axes of the conventional cell."], "values": {"band_gap_eV": 7.78, "gap_type": "indirect", "valence_top_at": "K", "conduction_bottom_at": "Γ", "least_direct_gap_eV": 8.08, "least_direct_gap_at": "near k = (0, 0, 0.06)", "band_gap_with_spin_orbit_eV": 7.78}, "measured": ["The measured optical gap is 9.65 eV, at an unstated temperature, by electron energy-loss spectroscopy, taken here to be of the form with space group P3_221 (Garvie et al., American Mineralogist, 2000).", "Another published value of the optical gap is 8.5 eV, the onset of absorption, not the exciton's peak, at 80 K, by optical absorption, on a single crystal, taken here to be of the form with space group P3_221 (Trukhin and Truhins, arXiv:1209.4200, 2012).", "A measured optical gap includes the effect of vibrations, which usually narrow it, by as much as 1 eV in the widest gaps. The exciton's binding lowers it too, and only some calculations include that. It can lie above a calculated one where the gap is indirect or forbidden, or where it is read from a Tauc plot, which depends on the kind of transition that is assumed.", "Measured: band gap 8.9 eV (hexagonal, direct).", "Measured: band gap 9.0 eV (quartz, approximate).", "Measured on SiO2 (P42/mnm): optical gap 8.75 eV (single crystal, 290 K, optical absorption threshold)."], "structure": {"cell": {"a": 4.922, "c": 5.417}, "sites": [["Si", "3a", 0.4692, 0, "2/3"], ["O", "6c", 0.1446, 0.7313, 0.5485]], "relaxed_in": "r²SCAN", "starting_structure": "a measured one from the Crystallography Open Database"}, "ground_state": {"method": "r²SCAN", "program": "dft", "energy_above_hull_meV_per_atom": 0, "band_gap_eV": 6.6, "magnetic_order": "none"}, "notes_on_the_results": {"notes": ["Spin–orbit coupling doesn't change the gap in r²SCAN on this structure, and so is taken not to change HSE06's."], "on_the_method": {"known_error": "In our tests on 19 crystals other than halides to which it gave over 6 eV, HSE06 missed the measured gap, mostly an edge of absorption, by 0.65 eV on average, and was usually too narrow."}}, "run_times": {"this_property": ["HSE06 single point with band energies (9 atoms, 4×4×4 k-mesh, bands at 3 k-points): 9 s on 16 vCPUs (AMD EPYC).", "r²SCAN+SOC single point with band energies (9 atoms, 5×5×5 k-mesh, with a search for the band edges): 19 s on 16 vCPUs (AMD EPYC).", "Together these used 7.5 vCPU-minutes.", "Of these, the runs added for a study of the band edges with spin–orbit coupling used 5.1 vCPU-minutes."]}}